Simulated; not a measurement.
{"formula": "YCuSe2", "space_group": "C2/m", "property": "point defect", "of": {"defect": "Y on Cu's site"}, "method": {"name": "HSE06 supercell at one k-point, with the atoms held where r²SCAN left them after a search in PBEsol, and corrected for its size", "program": "VASP 6.6.1, with our DFT code for the band gap and the permittivities, and pydefect 0.10.1 for the correction"}, "notes": ["Charges from +2 to 0 were calculated, in a supercell of 48 atoms whose images lie 9.6 Å apart. There, at one mean-value k-point, away from Γ, VASP relaxed ten defect structures with PBEsol, and then, with r²SCAN, the best at each charge that the defect held. A relaxation stops, often at its first step in the second functional, once it is predicted to gain under 4 meV more in the first or 8 meV in the second, and that gain is counted. One that runs out of steps may have up to 50 meV left. The size correction (after Kumagai and Oba) uses a static permittivity of 11.2 to 15.9 by axis.", "Only the nearest neighbours are listed, so longer bonds may be left out.", "The remaining notes are on the crystal's structure and ground state.", "r²SCAN puts Cu's and Ag's filled d levels too high, so such a compound's gap is typically 0.6 to 1.1 eV too narrow, and can close."], "caution": "Some of these results are doubtful; see the notes after them.", "values": {"host_band_gap_eV": 1.97, "stable_charges": [2, 1, 0], "further_charges_may_be_stable": true, "transition_levels": [{"charges": "+2/+1", "above_valence_band_eV": 1.33, "below_conduction_band_eV": 0.64}, {"charges": "+1/0", "above_valence_band_eV": null, "below_conduction_band_eV": null}]}, "structure": {"cell": {"a": 14.556, "b": 4.07, "c": 7.088, "beta": 117.98}, "sites": [["Y", "4i", 0.2496, 0, 0.255], ["Cu", "4i", 0.0642, 0, 0.4056], ["Se", "4i", 0.1267, 0, 0.7954], ["Se", "4i", 0.3805, 0, 0.7058]], "relaxed_in": "r²SCAN", "starting_structure": "a guess, made by putting other elements into another crystal's structure, and relaxing or resizing it with learned potentials"}, "ground_state": {"method": "r²SCAN", "program": "our DFT code", "energy_above_hull_meV_per_atom": 3, "magnetic_order": "none"}, "notes_on_the_results": {"notes": ["VASP then ran HSE06 on three of the defect's structures and on the perfect cell, with the atoms held. Those are the states that were stable in r²SCAN or might become so, and the hybrid hasn't tested any other charge. The valence-band top is the perfect cell's highest level, moved by r²SCAN's step from its k-point to the true top, and the gap of 2.0 eV is HSE06's by our DFT code.", "A carrier is widely spread in the hybrid. In so small a cell its exchange with itself and the size correction then make its level too deep, so that isn't settled.", "As the Fermi level rises through the gap, the defect's charge goes from +2 to +1, then 0. (+2/+1) lies 1.33 eV above the valence-band top and 0.64 eV below the conduction-band bottom. (+1/0) isn't settled, and came out 1.77 eV above the valence-band top and 0.20 eV below the conduction-band bottom. No negative state was found to be stable in the gap.", "Counting from the valence-band top, the study from r²SCAN's energies, in the same gap, has (+2/+1) at 1.41 eV; (+1/0) at 1.83 eV.", "At a charge of +2, it has 4 Se at 2.59 to 2.71 Å and 1 Cu at 3.01 Å, where Cu had 4 Se at 2.46 Å and 1 Cu at 2.76 Å, and lies 0.4 Å off the site. At a charge of +1, with one unpaired electron and 60% of the atoms' spin on two Y, it has 4 Se at 2.61 to 2.75 Å and 1 Cu at 3.05 Å, where Cu had 4 Se at 2.46 Å and 1 Cu at 2.76 Å, and lies 0.4 Å off the site. At a charge of 0, it has 4 Se at 2.61 to 2.74 Å and 1 Cu at 3.04 Å, where Cu had 4 Se at 2.46 Å and 1 Cu at 2.76 Å, and lies 0.4 Å off the site.", "At a charge of +1 and 0 a carrier has a wide orbital, which in so small a cell gains up to 0.12 eV too much by exchange with itself, so it may be bound that much less.", "No run was made at a negative charge, since the search stops where PBEsol shows no level of the defect's own for more electrons, so such a state isn't ruled out."], "on_the_method": {"known_error": "This sort of defect wasn't checked systematically, but donors' levels deeper than 0.1 eV were 0.3 eV from measured ones on average, and anion vacancies' 0.5 eV."}}, "run_times": {"this_property": ["Our DFT code, r²SCAN single point (8 atoms, 48 k-points): 8 s on 4 vCPUs (Intel Xeon).", "Our DFT code, HSE06 single point with band energies (8 atoms, 108 k-points, bands at 2 k-points): 66 s on 16 vCPUs (AMD EPYC).", "Our DFT code, r²SCAN single point with band energies (8 atoms, 108 k-points, bands at 4 k-points): 11 s on 4 vCPUs (Intel Xeon).", "Our DFT code, r²SCAN DFPT Γ-point phonons, permittivity and Born charges with their ground state (8 atoms, 135 k-points, further k-points of its own for the field's response): 59 s on 16 vCPUs (AMD EPYC).", "pydefect, finite-size charge corrections, 9 runs: 2 s each on 4 vCPUs, summing to 18 s.", "Its runs, timed or not, include those on the perfect crystal, and the semilocal search for the defect's structures."]}}